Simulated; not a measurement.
{"formula": "BaPd2In3", "space_group": "Cmcm", "property": "electron–phonon coupling and superconductivity", "method": {"name": "Harmonic phonons and their coupling to the electrons by linear response in r²SCAN, without spin–orbit coupling, and then the isotropic Eliashberg equations, with an assumed μ* of 0.13, the conventional value (arXiv:cond-mat/9604124), which we take at the phonons' root mean square energy", "program": "dft", "known_error": "In our tests on 39 superconductors it gave 0.3 to 5.5 times the measured transition temperature, and typically 1.3 times, on 20 its λ was typically 1.5 times the value inferred from experiment, and a few metals that hardly superconduct, or don't, got transitions of up to 12 K."}, "notes": ["The mesh of phonons stands for a supercell 11 Å wide. The electrons' smearing of 0.4 eV, with which the phonons were calculated, can hide a weak charge-density wave. For the sums over the Fermi surface, the phonons and their coupling were interpolated onto a much denser mesh.", "Our own script gets the gap at 0 K, which is Δ and not 2Δ, from the isotropic transition by Mitrović's fit, the coherence length from that gap, and the penetration depth from λ and the plasma energy, as means over directions for a crystal without defects."], "caution": "Some of these results are doubtful; see the notes after them.", "structure": {"cell": {"a": 11.312, "b": 8.794, "c": 5.83}, "sites": [["Ba", "4c", 0, 0.1514, 0.25], ["Pd", "8e", 0.2945, 0, 0], ["In", "4c", 0, 0.5557, 0.25], ["In", "8g", 0.1918, 0.7786, 0.25]], "relaxed_in": "r²SCAN", "starting_structure": "a calculated one from the Alexandria database"}, "values": {"electron_phonon_coupling_lambda": 0.51, "lambda_by_the_element_that_moves": {"Ba": 0.12, "Pd": 0.15, "In": 0.25}, "three_lowest_branches_share_of_lambda_percent": 22, "most_strongly_coupled_share_of_the_zone_that_gives_half_of_lambda_percent": 43, "superconducting_temperature_K": 0.74, "superconducting_temperature_at_other_mu_star_K": {"0.10": 1.2, "0.16": 0.39}, "superconducting_temperature_anisotropic_K": 0.84, "superconducting_temperature_by_mcmillans_formula_K": 0.85, "superconducting_temperature_by_allen_and_dynes_formula_K": 0.87, "superconducting_gap_meV": 0.11, "london_penetration_depth_nm": 68, "coherence_length_nm": 580, "sommerfeld_coefficient_with_phonon_enhancement_mJ_per_K2_per_mol_of_formula_units": 12, "states_of_both_spins_at_fermi_level_per_eV_per_atom": 0.54, "plasma_energy_eV": 3.6, "root_mean_square_fermi_speed_1e6_m_per_s": 0.47, "coupling_weighted_logarithmic_mean_phonon_energy_meV": 8.7, "coupling_weighted_root_mean_square_phonon_energy_meV": 11, "lambda_times_mean_square_phonon_energy_meV2": 59, "phonon_energy_below_which_half_of_lambda_lies_meV": 9.1, "highest_phonon_energy_meV": 26}, "ground_state": {"method": "r²SCAN", "program": "dft", "energy_above_hull_meV_per_atom": 9, "magnetic_order": "none"}, "notes_on_the_results": {"notes": ["The density of states is averaged over much less than 0.1 eV, and a mean over that range differs from it.", "The anisotropic transition temperature is from equations that let the gap vary over the Fermi surface, and follow the density of states away from the Fermi level. At a quarter of that temperature, the middle 90% of the states at the Fermi level have gaps of 0.095 to 0.157 meV, a spread of 50% of their mean. With a transition under 1 K, that spread is unsure, and isn't among the values.", "With an eighth of the points on the mesh for the Fermi surface, λ comes out within 1%, and the transition within 0.1 K. The density of states on the mesh for the Fermi surface is 4% above the converged one, so λ is probably about as much too high. The figure that is given for the states at the Fermi level is the converged one, and not the mesh's. The phonons' own mesh wasn't refined. At q = (0.5, 0.5, 0), q = (0.5, 0.5, 0.5), q = (1, 0, 0) and q = (1, 0, 0.5) in the reciprocal axes of the cell that is given, where a distortion would double the primitive cell, the phonons are merely interpolated, so an instability there could be missed."]}, "run_times": {"this_property": ["r²SCAN single point, 2 runs (12 atoms): 12 s (36 k-points) and 26 s (288 k-points) on 4 vCPUs.", "r²SCAN relaxation (12 atoms, 160 k-points, 2 steps): 25 s on 4 vCPUs (Intel Xeon 6975P-C).", "r²SCAN DFPT electron–phonon coupling with its ground state, Boltzmann resistivity and Eliashberg equations (12 atoms, 162 k-points, 6-point q-mesh, 3,072-point fine k- and q-mesh): 51 min on 60 vCPUs (Intel Xeon).", "Together these used 51 vCPU-hours."]}}